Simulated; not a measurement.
{"formula": "Ti2Pd2Zn", "space_group": "P4/mbm", "property": "electric field gradients and quadrupole couplings", "method": {"name": "r²SCAN", "program": "our DFT code", "known_error": "In our tests on 74 crystals, 83 quadrupole couplings of various elements lay typically 10% from the measured ones, and within 25% four times in five, though small ones can be far off."}, "notes": ["The gradients are for atoms at rest. Vzz is the tensor's principal value of largest size. A coupling is the size of eQVzz/h, for the isotope's tabulated quadrupole moment Q (Stone, IAEA, INDC(NDS)-0833, 2021).", "The gradient at Pd is what is left of large parts that cancel. In our repeats of gradients over 0.3 × 10²¹ V/m² that passed our other checks, our DFT code's and VASP's sizes differed by over a quarter at 3 of 36 sites of Pd and 12 of 55 of Pt."], "caution": "Some of these results are doubtful; see the notes after them.", "structure": {"cell": {"a": 7.219, "c": 3.063}, "sites": [["Ti", "4g", 0.1701, 0.6701, 0], ["Pd", "4h", 0.3683, 0.8683, 0.5], ["Zn", "2b", 0, 0, 0.5]], "relaxed_in": "r²SCAN", "starting_structure": "a calculated one from the Alexandria database"}, "values": {"sites": {"Ti": {"Vzz_1e21_V_per_m2": -3.37, "asymmetry": 0.46, "isotope": "49Ti", "quadrupole_coupling_size_MHz": 20.1, "highest_NQR_line_MHz": 4.22}, "Pd": {"Vzz_1e21_V_per_m2": 7.24, "asymmetry": 0.02, "isotope": "105Pd", "quadrupole_coupling_size_MHz": 116, "highest_NQR_line_MHz": 34.7}, "Zn": {"Vzz_1e21_V_per_m2": 4.17, "asymmetry": 0.0, "Vzz_axis": "along c (towards a neighbouring Zn)", "isotope": "67Zn", "quadrupole_coupling_size_MHz": 12.3, "highest_NQR_line_MHz": 3.69}}}, "ground_state": {"method": "r²SCAN", "program": "our DFT code", "energy_above_hull_meV_per_atom": 112, "magnetic_order": "none"}, "notes_on_the_results": {"notes": ["At Ti and Pd, a coarser mesh of k-points may change the gradient by up to a quarter, or by 0.04 × 10²¹ V/m² where it is small."]}, "run_times": {"this_property": ["Our DFT code, r²SCAN single point with electric field gradients (10 atoms, 2,432 k-points): 19 s on 16 vCPUs (Intel Xeon).", "Our DFT code, r²SCAN single point with electric field gradients (10 atoms, 1,176 k-points): 86 s on 4 vCPUs (Intel Xeon).", "Together these used 11 vCPU-minutes."]}}